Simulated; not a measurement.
{"formula": "Mg3MnRh4", "space_group": "Pmmm", "property": "electric field gradients and quadrupole couplings", "method": {"name": "r²SCAN", "program": "dft", "known_error": "In our tests on 74 crystals, none a known magnet or with a U, 83 quadrupole couplings lay typically 10% from the measured ones, but small ones can be far off, and in four salts with nearly degenerate d orbitals Fe's Mössbauer splittings were mostly 1.6 to 3 times too large."}, "notes": ["The gradients are for atoms at rest. Vzz is the tensor's principal value of largest size. A coupling is the size of eQVzz/h, for the isotope's tabulated quadrupole moment Q (Stone, IAEA, INDC(NDS)-0833, 2021). A site's number counts its element's sites in the structure's order.", "The remaining notes are on the crystal's structure and ground state.", "r²SCAN can give a metal moments that are too large, or that the real one lacks, and can choose the wrong order."], "caution": "Some of these results are doubtful; see the notes after them.", "structure": {"cell": {"a": 3.071, "b": 4.341, "c": 8.68}, "sites": [["Mg", "1a", 0, 0, 0], ["Mg", "2r", 0, 0.5, 0.2504], ["Mn", "1c", 0, 0, 0.5], ["Rh", "1f", 0.5, 0.5, 0], ["Rh", "1h", 0.5, 0.5, 0.5], ["Rh", "2s", 0.5, 0, 0.2585]], "relaxed_in": "r²SCAN", "starting_structure": "a calculated one from the Alexandria database"}, "values": {"sites": {"Mg1": {"Vzz_1e21_V_per_m2": -0.21, "asymmetry": 0.6, "isotope": "25Mg", "quadrupole_coupling_size_MHz": 0.989, "highest_NQR_line_MHz": 0.28}, "Mg2": {"Vzz_1e21_V_per_m2": 0.03}, "Mn": {"Vzz_1e21_V_per_m2": -0.54, "asymmetry": 0.17, "Vzz_axis": "along c", "isotope": "55Mn", "quadrupole_coupling_size_MHz": 4.29, "highest_NQR_line_MHz": 1.28}, "Rh1": {"Vzz_1e21_V_per_m2": -1.8, "asymmetry": 0.49}, "Rh2": {"Vzz_1e21_V_per_m2": -2.51, "asymmetry": 0.0}, "Rh3": {"Vzz_1e21_V_per_m2": -1.66, "asymmetry": 0.79}}}, "ground_state": {"method": "r²SCAN", "program": "dft", "energy_above_hull_meV_per_atom": 2, "magnetic_order": "antiferromagnetic"}, "notes_on_the_results": {"notes": ["At Mn, a coarser mesh of k-points changes the gradient by 14%.", "By Löwdin's projections, Mn's d orbitals hold 5.49 electrons, and dxy + dx²−y² − (dxz + dyz)/2 − dz² is −0.02, with z along the axis of Vzz. These counts move charge from anions to cations, so they compare only between sites with like neighbours, and to about 0.03 electron. A positive imbalance makes Vzz more positive, but uneven p orbitals, which aren't counted, often outweigh it.", "At Mg1, Mg2, Rh1, Rh2 and Rh3, a coarser mesh of k-points may change the gradient by up to a quarter, or by 0.04 × 10²¹ V/m² where it is small.", "At Mg2 the asymmetry comes out as 0.84, and 25Mg's coupling and highest NQR line as 0.126 and 0.034 MHz. Only Vzz is given as a value, and it shows only that the gradient is near zero, since in a metal so small a one may be mostly the k-mesh's noise.", "The gradients are those of the magnetic state, whose order, uneven filling of the orbitals or slight distortion can give a site a gradient or an asymmetry that the structure's symmetry forbids. Where it makes a site's atoms differ, the largest is given. Vzz runs from −1.80 to −1.62 at Rh1, from −2.51 to −1.99 at Rh2 and from −1.66 to −0.62 at Rh3. An NQR line leaves out the hyperfine field of that order, which would split it.", "Where the asymmetry is near 1, Vzz's sign and axis say little.", "The remaining notes are on the crystal's structure and ground state.", "A non-collinear magnetic order, of which none was calculated, is likely to be lower."]}, "run_times": {"this_property": ["r²SCAN single point with electric field gradients, 2 runs (32 atoms, spin-polarised): 62 s (120 k-points) and 68 s (216 k-points) on 16 vCPUs (AMD EPYC).", "r²SCAN single point (32 atoms, 192 k-points, spin-polarised): 87 s on 16 vCPUs (AMD EPYC).", "Together these used 58 vCPU-minutes."]}}